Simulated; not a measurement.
{"formula": "Ba3PtSe2", "space_group": "Immm", "property": "lattice thermal conductivity", "of": {"temperature_K": 300}, "method": {"name": "the phonons' Boltzmann equation with three-phonon, four-phonon and isotope scattering, and wave-like tunnelling between branches, on forces from r²SCAN+rVV10", "program": "The DFT code, phono3py 4.13 and FourPhonon 1.3, with our own scripts for the force constants", "known_error": "In our test of r²SCAN near 300 K on 44 crystals that are bonded in three dimensions, it lay typically 13% above single crystals' measured values and 50% above polycrystals', and one in ten was off by a factor of 2."}, "notes": ["The crystal is taken as perfectly ordered, and any mixing of its elements on one kind of site, as in a solid solution, would usually lower the conductivity, and greatly if their masses differ widely.", "The conductivity is a mean over directions, for the perfect lattice as it is at 0 K, whether or not that survives to this temperature.", "The force constants were fitted to the forces in 156 randomly displaced supercells, with Born charges found by perturbation theory with r²SCAN.", "The strongest bonds set the cubic forces' share, which says little of a loosely held atom.", "The carriers' medians are weighted by the heat that each mode carries, and that of the free path needn't be the product of the other two. These medians follow whichever modes still carry the heat, so more scattering can raise them.", "Branches are counted from the lowest at each wavevector.", "The phonons' mesh has 2,210 wavevectors, and a listed mode's share of the heat is that of all its equivalent wavevectors together. The modes nearest Γ also stand for the longer waves that the mesh misses, so their shares, and those of the lowest frequencies, depend on the mesh.", "Tunnelling between branches is in the conductivity, and is left out of the shares of the heat and of the medians.", "An element's sites are numbered in the order in which the structure lists them.", "Wavevectors q are in the reciprocal axes of the conventional cell.", "The values leave out spin–orbit coupling.", "The remaining notes are on the crystal's structure and ground state.", "The gap in r²SCAN+rVV10 is typically 20 to 30% too narrow, by our tests.", "With spin–orbit coupling a gap in r²SCAN+rVV10 is usually too narrow, so it needn't be nearer the real one than the gap without."], "structure": {"cell": {"a": 4.607, "b": 6.529, "c": 13.842}, "sites": [["Ba", "2a", 0, 0, 0], ["Ba", "4i", 0, 0, 0.3384], ["Pt", "2d", 0.5, 0, 0.5], ["Se", "4j", 0.5, 0, 0.1685]], "relaxed_in": "r²SCAN+rVV10", "starting_structure": "a calculated one from the Alexandria database"}, "values": {"conductivity_W_per_m_K": 3.7, "conductivity_by_axis_W_per_m_K": {"a": 3.5, "b": 4.3, "c": 3.3}, "isotopically_pure_conductivity_W_per_m_K": 3.7, "conductivity_in_100_nm_grains_W_per_m_K": 2.6, "conductivity_by_axis_within_one_100_nm_grain_W_per_m_K": {"a": 2.5, "b": 3.1, "c": 2.2}, "frequency_below_which_heat_is_carried_in_100_nm_grains_cm-1": {"50%": 49, "90%": 97}, "percent_of_heat_by_the_lowest_three_branches_in_100_nm_grains": 53, "lattice_thermal_diffusivity_mm2_per_s": 3.1, "isochoric_heat_capacity_MJ_per_m3_K": 1.17, "heat_carriers": {"median_free_path_nm": 26, "median_speed_km_per_s": 1.5, "median_lifetime_ps": 17, "percent_of_heat_capacity_that_carries_half_the_heat": 4.3}, "frequency_below_which_heat_is_carried_cm-1": {"50%": 41, "90%": 93}, "percent_of_heat_by_frequency_cm-1": {"0 to 20": 20, "20 to 40": 29, "40 to 60": 23, "60 to 80": 11, "80 to 100": 10, "100 to 120": 3, "over 120": 3}, "percent_of_heat_by_branch": {"1": 30, "2": 20, "3": 13, "4": 7, "5": 4, "6": 3, "7 to 18": 22}, "modes_that_carry_the_most_heat": [{"branch": 1, "at": "q = (1/17, 1/13, 1/5)", "equivalent_wavevectors": 8, "frequency_cm-1": 12, "speed_km_per_s": 1.6, "lifetime_ps": 220, "percent_of_heat": 1.5}, {"branch": 1, "at": "q = (0, 1/13, 0)", "equivalent_wavevectors": 2, "frequency_cm-1": 6, "speed_km_per_s": 1.5, "lifetime_ps": 680, "percent_of_heat": 1.3}, {"branch": 1, "at": "q = (1/17, 0, 0)", "equivalent_wavevectors": 2, "frequency_cm-1": 7, "speed_km_per_s": 1.6, "lifetime_ps": 570, "percent_of_heat": 1.3}, {"branch": 3, "at": "q = (0, 1/13, 1/5)", "equivalent_wavevectors": 4, "frequency_cm-1": 19, "speed_km_per_s": 3.1, "lifetime_ps": 78, "percent_of_heat": 1.2}, {"branch": 3, "at": "q = (1/17, 1/13, 0)", "equivalent_wavevectors": 4, "frequency_cm-1": 18, "speed_km_per_s": 3.2, "lifetime_ps": 77, "percent_of_heat": 1.2}, {"branch": 1, "at": "q = (0, 0, 1/5)", "equivalent_wavevectors": 2, "frequency_cm-1": 7, "speed_km_per_s": 1.6, "lifetime_ps": 440, "percent_of_heat": 1.1}, {"branch": 2, "at": "q = (0, 1/13, 0)", "equivalent_wavevectors": 2, "frequency_cm-1": 6, "speed_km_per_s": 1.6, "lifetime_ps": 550, "percent_of_heat": 1.1}, {"branch": 1, "at": "q = (1/17, 0, 1/5)", "equivalent_wavevectors": 4, "frequency_cm-1": 10, "speed_km_per_s": 1.6, "lifetime_ps": 260, "percent_of_heat": 1.1}], "heat_capacity_weighted_anharmonic_linewidth_percent_of_frequency": 1.2, "cubic_forces_at_classical_thermal_displacements_percent_of_harmonic": 20, "four_phonon_percent_of_heat_carrying_phonons_scattering": 12, "tunnelling_percent_of_conductivity": 3}, "ground_state": {"method": "r²SCAN+rVV10", "program": "dft", "energy_above_hull_meV_per_atom": 68, "magnetic_order": "none"}, "notes_on_the_results": {"notes": ["The conductivity would be 18% higher without four-phonon scattering, and unchanged in the relaxation-time approximation.", "Our own correction for the longest sound waves, which phono3py's mesh samples poorly, gives 6% of the conductivity.", "The grains' walls are taken to scatter every phonon. The conductivity in grains includes 0.10 W/(m K) of tunnelling, which was calculated again with the walls' scattering added to the modes' widths. The values by axis within one grain include tunnelling.", "By the fitted force constants, the lowest optical mode at Γ is 58 cm⁻¹, moving the atoms mostly along b, with 63% of its kinetic energy on Pt, 25% on Ba (23% on Ba2) and 12% on Se; and the lowest mode of the waves that double the cell, at the zone-boundary point q = (0, 0, 1), is 33 cm⁻¹, moving the atoms mostly along b, with 53% of its kinetic energy on Pt and 41% on Ba (30% on Ba1 and 11% on Ba2). Under 40 cm⁻¹ the fit can be off by tens of cm⁻¹, and can hide a weak instability. A mode can be low because its atoms are heavy, so these shares needn't show which atom is held most loosely.", "A separate calculation of its harmonic spectrum, by frozen waves, found no imaginary mode at its own wavevectors."]}, "run_times": {"this_property": ["Drawing of randomly displaced supercells: 1 s on 4 vCPUs (AMD EPYC).", "r²SCAN+rVV10 single point, 64 runs: from 5 s (30 atoms, 6 k-points) to 32 s (18 atoms, 18 k-points) on 16 vCPUs, summing to 12 min.", "r²SCAN+rVV10 single point, 96 runs: from 15 s (18 atoms, 8 k-points) to 44 s (18 atoms, 16 k-points) on 4 vCPUs (Intel Xeon), summing to 44 min.", "r²SCAN DFPT permittivity and Born charges with their ground state (6 atoms, 64 k-points, 432-point k-mesh for the density and further k-points of its own for the field's response): 2.2 min on 4 vCPUs (AMD EPYC).", "phono3py and FourPhonon, phonon Boltzmann transport with three-phonon scattering and randomly sampled four-phonon processes, after a fit of force constants to given forces (6 atoms, 2,210 three-phonon q-points): 7.3 min on 16 vCPUs (AMD EPYC).", "Together these used 8.1 vCPU-hours."]}}